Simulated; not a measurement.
{"material": "amorphous Si₀.₉Al₀.₁N₁.₃ on Ga₂AsSb", "family": "amorphous insulators on silicon, germanium and other cubic channels", "design": {"channel": "Ga2AsSb", "host": "Si", "guest": "Al", "share": 0.1, "nitrogen": 1}, "what": "one periodic stack of amorphous Si₀.₉Al₀.₁N₁.₃ and Ga₂AsSb(001), with two interfaces", "formula": "Al8Ga48As20N112Sb20Si72", "method": "A stack is periodic, with two abrupt interfaces on Ga₂AsSb(001), and has no native oxide, interlayer, hydrogen or fixed charge. Both of the channel's faces end in Ga. The insulator has just enough extra anions to take the electrons of the faces' cut bonds. The channel is an unstrained, ordered cell of eight atoms, and not a random alloy. The insulator was melted and quenched between the faces by the learned potential PET-MAD, with every mass set to 25 u, under restraints that keep the channel whole, its back bonds free of anions, the anions apart and the film unpolarised. Then r²SCAN relaxed it for up to about eight steps at one k-point, with the channel's inner planes held, and lined up the two sides by the potentials at their atoms. The insulator's edges are medians over 6 cells of the glass alone, which PET-MAD quenched and r²SCAN relaxed. They are from PBE0 with 1/ε∞ of exact exchange, in one snapshot of PET-MAD's zero-point and 300 K vibrations. The channel's edges are HSE06's at r²SCAN's lattice, with the valence edge raised as spin–orbit coupling raises r²SCAN's. The code is our DFT code, but for the channel's lattice and spin–orbit shift and the glass's ε∞, which are VASP's.", "check_against_measurements": {"summary": "This method failed its check, against internal photoemission from one group on 12 channels and photoemission from seven groups on silicon. Between channels, a change in the insulator's conduction edge over the channel's valence edge was 0.68 eV off (root mean square), where 0.5 was allowed and predicting no change gives 0.70. A change of insulator was 0.69 eV off for electrons, against 0.64, and 0.87 for holes, against 0.92. Without silica, both were about twice as far off as predicting no change. Against internal photoemission, the conduction edges of insulators other than silica lay 0.5 eV too low on silicon, on average, and 0.5 eV too high on germanium. Barriers for holes were 0.7 eV too high on average, and Al₂O₃'s and HfO₂'s on silicon 0.9 to 2.3 eV too high. Nine of the alloy channels weren't compared, SiGe among them. The channel's gap, which the barrier for electrons subtracts, is unchecked, as are the density, the permittivity and the bonds.", "properties": {}}, "caveats": ["The potential feels no long-range field, and it sets where the ions near the interface end up, and so the interface's dipole. Melting eight pairs again in r²SCAN moved their mean barriers by up to 0.7 eV, and the standard errors leave that out.", "A stack has a gap if r²SCAN gives it over 0.3 eV at its one k-point. The others are averaged in, and the mean is unsound if they are the majority.", "By our own rule, a cell is partly crystallised if its cations' strongest Bragg peak is over half a perfect crystal's. Glassy ones have 0.15 to 0.4 of it, and some lie between.", "The hybrid's gaps of these glasses can miss those of real films by about 2 eV either way. Silica's is 9.9 eV against a measured 8.9 (Afanas'ev and Stesmans, 2000)."], "this_stack": {"electron_barrier_ev": 2.727, "hole_barrier_ev": 1.612, "r2scan_gap_at_one_k_point_ev": 0.633}, "mean_of_all_stacks": {"electron_barrier_ev": 2.517, "hole_barrier_ev": 1.819, "percent_with_a_gap": 60.0}, "partly_crystallised": false, "strongest_bragg_peak_of_the_cations": 0.125, "mean_atom_of_the_channel_faces": {"bonds_to_insulator_anions": 1.625, "bonds_to_insulator_cations": 0.25, "bonds_along_the_face": 0.0, "share_with_under_four_bonds": 0.375}, "largest_force_left_ev_angstrom": 0.044, "quench_ps": 13.8, "structure_from_learned_potential": {"lattice_angstrom": [[11.814, 0.0, 0.0], [0.0, 11.814, 0.0], [0.0, 0.0, 33.251]], "sites_fractional": [["Ga", 0.0219, 0.0049, 0.46], ["Ga", 0.2101, 0.2003, 0.4231], ["Ga", 0.0873, 0.4633, 0.4319], ["Ga", 0.2074, 0.737, 0.4513], ["Ga", 0.5786, 0.0308, 0.4481], ["Ga", 0.7925, 0.2771, 0.4379], ["Ga", 0.5058, 0.4649, 0.442], ["Ga", 0.7881, 0.8062, 0.4527], ["As", 0.1521, 0.3552, 0.3792], ["Sb", 0.4031, 0.1126, 0.4034], ["As", 0.1215, 0.8784, 0.4057], ["Sb", 0.3822, 0.6296, 0.4092], ["As", 0.6378, 0.3699, 0.3981], ["Sb", 0.8925, 0.1151, 0.401], ["As", 0.6448, 0.8785, 0.4029], ["Sb", 0.874, 0.6144, 0.4132], ["Ga", 0.9992, 0.2408, 0.3507], ["Ga", 0.2427, 0.995, 0.3586], ["Ga", 0.0063, 0.7475, 0.3604], ["Ga", 0.2623, 0.5199, 0.3525], ["Ga", 0.5116, 0.2493, 0.3546], ["Ga", 0.7467, 0.0085, 0.3555], ["Ga", 0.5127, 0.75, 0.3586], ["Ga", 0.7474, 0.5116, 0.3571], ["As", 0.125, 0.125, 0.3109], ["Sb", 0.375, 0.375, 0.3109], ["As", 0.125, 0.625, 0.3109], ["Sb", 0.375, 0.875, 0.3109], ["As", 0.625, 0.125, 0.3109], ["Sb", 0.875, 0.375, 0.3109], ["As", 0.625, 0.625, 0.3109], ["Sb", 0.875, 0.875, 0.3109], ["Ga", 0.0087, 0.0, 0.2665], ["Ga", 0.2413, 0.25, 0.2665], ["Ga", 0.0087, 0.5, 0.2665], ["Ga", 0.2413, 0.75, 0.2665], ["Ga", 0.5087, 0.0, 0.2665], ["Ga", 0.7413, 0.25, 0.2665], ["Ga", 0.5087, 0.5, 0.2665], ["Ga", 0.7413, 0.75, 0.2665], ["As", 0.125, 0.375, 0.2221], ["Sb", 0.375, 0.125, 0.2221], ["As", 0.125, 0.875, 0.2221], ["Sb", 0.375, 0.625, 0.2221], ["As", 0.625, 0.375, 0.2221], ["Sb", 0.875, 0.125, 0.2221], ["As", 0.625, 0.875, 0.2221], ["Sb", 0.875, 0.625, 0.2221], ["Ga", 0.0087, 0.25, 0.1776], ["Ga", 0.2413, 0.0, 0.1776], ["Ga", 0.0087, 0.75, 0.1776], ["Ga", 0.2413, 0.5, 0.1776], ["Ga", 0.5087, 0.25, 0.1776], ["Ga", 0.7413, 0.0, 0.1776], ["Ga", 0.5087, 0.75, 0.1776], ["Ga", 0.7413, 0.5, 0.1776], ["As", 0.125, 0.125, 0.1332], ["Sb", 0.375, 0.375, 0.1332], ["As", 0.125, 0.625, 0.1332], ["Sb", 0.375, 0.875, 0.1332], ["As", 0.625, 0.125, 0.1332], ["Sb", 0.875, 0.375, 0.1332], ["As", 0.625, 0.625, 0.1332], ["Sb", 0.875, 0.875, 0.1332], ["Ga", 0.004, 0.0097, 0.0864], ["Ga", 0.2446, 0.243, 0.0886], ["Ga", 0.0061, 0.5035, 0.089], ["Ga", 0.2349, 0.7517, 0.0929], ["Ga", 0.5264, 0.9907, 0.0855], ["Ga", 0.7447, 0.2438, 0.085], ["Ga", 0.507, 0.5096, 0.0863], ["Ga", 0.7362, 0.7546, 0.0872], ["As", 0.1378, 0.3858, 0.05], ["Sb", 0.3677, 0.0993, 0.0388], ["As", 0.1258, 0.8683, 0.0473], ["Sb", 0.402, 0.683, 0.0482], ["As", 0.6245, 0.38, 0.0384], ["Sb", 0.8784, 0.1271, 0.0358], ["As", 0.6329, 0.8667, 0.0376], ["Sb", 0.872, 0.6296, 0.0428], ["Ga", 0.022, 0.2765, 0.0014], ["Ga", 0.2885, 0.8997, 0.0021], ["Ga", 0.0097, 0.7577, 0.9978], ["Ga", 0.2423, 0.5516, 0.0212], ["Ga", 0.4701, 0.2737, 0.0044], ["Ga", 0.7895, 0.9449, 0.9911], ["Ga", 0.4736, 0.6428, 0.9611], ["Ga", 0.7757, 0.483, 0.9929], ["Si", 0.2899, 0.9212, 0.8259], ["Si", 0.6209, 0.4319, 0.5267], ["Si", 0.6483, 0.2537, 0.6889], ["Si", 0.2436, 0.0104, 0.682], ["N", 0.7505, 0.1478, 0.7019], ["Si", 0.2286, 0.7214, 0.5457], ["N", 0.809, 0.1626, 0.6208], ["Si", 0.6379, 0.9711, 0.9004], ["Si", 0.4352, 0.3603, 0.8564], ["Si", 0.0036, 0.7368, 0.891], ["N", 0.0164, 0.4007, 0.7291], ["N", 0.1529, 0.4598, 0.9333], ["Si", 0.0211, 0.088, 0.5421], ["N", 0.1188, 0.6283, 0.9859], ["Al", 0.856, 0.2793, 0.5319], ["N", 0.4974, 0.4151, 0.8153], ["Si", 0.3563, 0.1482, 0.5057], ["N", 0.0887, 0.3271, 0.7941], ["N", 0.0332, 0.1961, 0.6298], ["Si", 0.9039, 0.2714, 0.6263], ["Si", 0.3821, 0.6165, 0.7231], ["N", 0.0419, 0.5509, 0.6703], ["Si", 0.7919, 0.4042, 0.804], ["N", 0.0046, 0.6116, 0.6025], ["Si", 0.026, 0.0481, 0.6324], ["N", 0.7399, 0.3501, 0.8457], ["N", 0.6738, 0.3933, 0.7031], ["N", 0.6677, 0.5441, 0.6369], ["N", 0.2558, 0.6477, 0.6999], ["Si", 0.2293, 0.8135, 0.9108], ["N", 0.8642, 0.94, 0.4734], ["N", 0.5306, 0.2638, 0.8792], ["Si", 0.5819, 0.6261, 0.6709], ["N", 0.6818, 0.3003, 0.5473], ["N", 0.3323, 0.1155, 0.6851], ["Si", 0.7899, 0.6913, 0.7043], ["N", 0.4375, 0.8664, 0.816], ["Si", 0.1658, 0.911, 0.755], ["N", 0.446, 0.0149, 0.7489], ["N", 0.6543, 0.8448, 0.8705], ["N", 0.2435, 0.7987, 0.5025], ["N", 0.9255, 0.3908, 0.9765], ["N", 0.2662, 0.0967, 0.9223], ["N", 0.8213, 0.823, 0.7247], ["N", 0.373, 0.695, 0.5612], ["N", 0.1009, 0.6251, 0.7667], ["Si", 0.4294, 0.5647, 0.5618], ["Si", 0.3817, 0.2582, 0.6921], ["N", 0.1233, 0.2077, 0.9656], ["N", 0.8071, 0.6371, 0.8644], ["N", 0.8319, 0.7031, 0.6528], ["N", 0.1494, 0.3935, 0.603], ["Al", 0.1004, 0.1504, 0.9135], ["N", 0.1509, 0.04, 0.7786], ["Si", 0.7931, 0.0613, 0.6594], ["N", 0.9534, 0.0648, 0.9139], ["Si", 0.6884, 0.221, 0.5995], ["N", 0.9292, 0.3247, 0.5783], ["N", 0.4949, 0.932, 0.6814], ["N", 0.4947, 0.0149, 0.9014], ["Si", 0.084, 0.4097, 0.89], ["N", 0.141, 0.6108, 0.5399], ["N", 0.3108, 0.929, 0.5687], ["N", 0.7205, 0.5181, 0.5061], ["N", 0.3487, 0.3446, 0.6547], ["Si", 0.7985, 0.8032, 0.5419], ["N", 0.8406, 0.2901, 0.7715], ["N", 0.1059, 0.1631, 0.4625], ["N", 0.9298, 0.8808, 0.974], ["N", 0.0292, 0.7659, 0.6809], ["N", 0.4335, 0.5148, 0.7562], ["N", 0.1064, 0.2067, 0.5454], ["N", 0.9512, 0.5547, 0.5163], ["Si", 0.3964, 0.3837, 0.7779], ["Si", 0.5816, 0.8832, 0.6457], ["N", 0.3299, 0.7971, 0.6306], ["Si", 0.5819, 0.8065, 0.826], ["Si", 0.5177, 0.9823, 0.7905], ["N", 0.2914, 0.6485, 0.8238], ["N", 0.8489, 0.0198, 0.7732], ["Si", 0.2929, 0.416, 0.6177], ["Si", 0.963, 0.9184, 0.9255], ["N", 0.2887, 0.2746, 0.5005], ["Si", 0.7883, 0.7841, 0.862], ["N", 0.5355, 0.6686, 0.8157], ["Si", 0.402, 0.7206, 0.7998], ["N", 0.9241, 0.9925, 0.6662], ["N", 0.7625, 0.4852, 0.935], ["N", 0.0039, 0.0015, 0.5839], ["N", 0.3297, 0.0226, 0.491], ["N", 0.78, 0.2448, 0.9198], ["N", 0.3186, 0.8729, 0.948], ["N", 0.4862, 0.0983, 0.8193], ["Si", 0.7142, 0.5077, 0.7314], ["Si", 0.7231, 0.6729, 0.6216], ["N", 0.5666, 0.5576, 0.5511], ["N", 0.6862, 0.4921, 0.7803], ["Si", 0.5315, 0.1229, 0.8668], ["Si", 0.7205, 0.4203, 0.6542], ["Si", 0.9916, 0.2892, 0.7591], ["N", 0.3309, 0.5456, 0.9692], ["N", 0.9431, 0.7817, 0.5444], ["Si", 0.9421, 0.4628, 0.6937], ["Si", 0.1769, 0.3263, 0.8334], ["N", 0.2548, 0.5614, 0.623], ["Si", 0.111, 0.5248, 0.6228], ["Si", 0.9986, 0.646, 0.5533], ["Si", 0.0683, 0.2832, 0.5876], ["Al", 0.0192, 0.5186, 0.9593], ["N", 0.6655, 0.0959, 0.4915], ["N", 0.0954, 0.9722, 0.5177], ["Si", 0.4005, 0.3444, 0.5242], ["Si", 0.9705, 0.6711, 0.6486], ["N", 0.8917, 0.1265, 0.5219], ["Si", 0.7854, 0.8814, 0.7742], ["N", 0.7337, 0.9951, 0.9383], ["Si", 0.0387, 0.882, 0.5572], ["N", 0.2381, 0.6663, 0.9031], ["Si", 0.2097, 0.5943, 0.9465], ["N", 0.8537, 0.3507, 0.4818], ["Si", 0.6857, 0.2628, 0.8771], ["N", 0.9626, 0.6335, 0.9254], ["Si", 0.2633, 0.185, 0.9627], ["Si", 0.1398, 0.2645, 0.4981], ["N", 0.8464, 0.5567, 0.7155], ["Si", 0.8093, 0.1024, 0.9143], ["N", 0.2871, 0.9028, 0.8758], ["Si", 0.0935, 0.5358, 0.5002], ["Si", 0.8975, 0.6415, 0.822], ["N", 0.6385, 0.8972, 0.7884], ["N", 0.1209, 0.2715, 0.8781], ["N", 0.7552, 0.9395, 0.5497], ["Si", 0.657, 0.9761, 0.5857], ["Si", 0.8561, 0.5561, 0.9033], ["N", 0.4434, 0.61, 0.6746], ["N", 0.8935, 0.838, 0.8896], ["Al", 0.0444, 0.482, 0.779], ["Si", 0.4679, 0.0638, 0.7015], ["Al", 0.4071, 0.8711, 0.7241], ["N", 0.2552, 0.9063, 0.7149], ["Si", 0.3524, 0.9834, 0.9132], ["N", 0.6142, 0.745, 0.6449], ["Si", 0.6795, 0.6393, 0.5309], ["Si", 0.2252, 0.8841, 0.61], ["Si", 0.4108, 0.8314, 0.5863], ["N", 0.2473, 0.0545, 0.8063], ["N", 0.0299, 0.9165, 0.7396], ["N", 0.654, 0.636, 0.7151], ["Si", 0.8305, 0.156, 0.7481], ["N", 0.1412, 0.8018, 0.58], ["N", 0.6953, 0.972, 0.6366], ["N", 0.1278, 0.6008, 0.456], ["N", 0.467, 0.2092, 0.5278], ["N", 0.3233, 0.3024, 0.8222], ["N", 0.9039, 0.5071, 0.8036], ["N", 0.5046, 0.4077, 0.4953], ["N", 0.366, 0.2767, 0.7453], ["N", 0.5387, 0.8908, 0.5933], ["N", 0.0342, 0.692, 0.8415], ["Si", 0.3173, 0.6599, 0.6541], ["N", 0.6222, 0.1124, 0.5759], ["Al", 0.1098, 0.6532, 0.7125], ["N", 0.0882, 0.8373, 0.9153], ["N", 0.1613, 0.9852, 0.6413], ["Si", 0.8515, 0.4933, 0.4872], ["Al", 0.3184, 0.4171, 0.9373], ["Si", 0.2507, 0.9363, 0.519], ["N", 0.7229, 0.7498, 0.5013], ["N", 0.7458, 0.6961, 0.5724], ["Si", 0.8521, 0.3671, 0.9306], ["N", 0.3708, 0.4607, 0.8863], ["N", 0.4114, 0.7367, 0.7495], ["N", 0.8668, 0.3853, 0.6567], ["Si", 0.7957, 0.024, 0.5077], ["N", 0.8215, 0.7767, 0.8095], ["Si", 0.5524, 0.533, 0.7939], ["Si", 0.151, 0.6961, 0.8073], ["N", 0.9782, 0.158, 0.7385], ["N", 0.6468, 0.3045, 0.637], ["Si", 0.2734, 0.5597, 0.8651], ["Si", 0.0014, 0.0393, 0.7658], ["Al", 0.3575, 0.1606, 0.7894], ["N", 0.9401, 0.4296, 0.8954], ["N", 0.103, 0.3985, 0.4864], ["N", 0.2058, 0.8313, 0.796], ["N", 0.362, 0.2911, 0.9645], ["Si", 0.9487, 0.8747, 0.7004], ["N", 0.5207, 0.1947, 0.6935], ["N", 0.6833, 0.1003, 0.8737], ["Si", 0.6056, 0.1743, 0.5305], ["N", 0.1602, 0.472, 0.8505], ["N", 0.3716, 0.4321, 0.5662]]}, "structure_after_r2scan": {"lattice_angstrom": [[11.814, 0.0, 0.0], [0.0, 11.814, 0.0], [0.0, 0.0, 33.251]], "sites_fractional": [["Ga", 0.0043, 0.0015, 0.4596], ["Ga", 0.2027, 0.1985, 0.4252], ["Ga", 0.1011, 0.4535, 0.4335], ["Ga", 0.1977, 0.7322, 0.4513], ["Ga", 0.5657, 0.0259, 0.4473], ["Ga", 0.7818, 0.2764, 0.4375], ["Ga", 0.4954, 0.4622, 0.4419], ["Ga", 0.7722, 0.8029, 0.4525], ["As", 0.1499, 0.3508, 0.3785], ["Sb", 0.3949, 0.1142, 0.4044], ["As", 0.1136, 0.8755, 0.4062], ["Sb", 0.3761, 0.6303, 0.4099], ["As", 0.6308, 0.3709, 0.3976], ["Sb", 0.8839, 0.1143, 0.4016], ["As", 0.6366, 0.8787, 0.4016], ["Sb", 0.8623, 0.6194, 0.4142], ["Ga", 0.9945, 0.2364, 0.3509], ["Ga", 0.2377, 0.9901, 0.3586], ["Ga", 0.003, 0.7433, 0.3606], ["Ga", 0.2616, 0.5188, 0.3523], ["Ga", 0.5082, 0.2466, 0.3544], ["Ga", 0.7431, 0.0059, 0.3549], ["Ga", 0.5091, 0.748, 0.358], ["Ga", 0.7453, 0.5122, 0.3572], ["As", 0.125, 0.125, 0.3109], ["Sb", 0.375, 0.375, 0.3109], ["As", 0.125, 0.625, 0.3109], ["Sb", 0.375, 0.875, 0.3109], ["As", 0.625, 0.125, 0.3109], ["Sb", 0.875, 0.375, 0.3109], ["As", 0.625, 0.625, 0.3109], ["Sb", 0.875, 0.875, 0.3109], ["Ga", 0.0087, 0.0, 0.2665], ["Ga", 0.2413, 0.25, 0.2665], ["Ga", 0.0087, 0.5, 0.2665], ["Ga", 0.2413, 0.75, 0.2665], ["Ga", 0.5087, 0.0, 0.2665], ["Ga", 0.7413, 0.25, 0.2665], ["Ga", 0.5087, 0.5, 0.2665], ["Ga", 0.7413, 0.75, 0.2665], ["As", 0.125, 0.375, 0.2221], ["Sb", 0.375, 0.125, 0.2221], ["As", 0.125, 0.875, 0.2221], ["Sb", 0.375, 0.625, 0.2221], ["As", 0.625, 0.375, 0.2221], ["Sb", 0.875, 0.125, 0.2221], ["As", 0.625, 0.875, 0.2221], ["Sb", 0.875, 0.625, 0.2221], ["Ga", 0.0087, 0.25, 0.1776], ["Ga", 0.2413, 0.0, 0.1776], ["Ga", 0.0087, 0.75, 0.1776], ["Ga", 0.2413, 0.5, 0.1776], ["Ga", 0.5087, 0.25, 0.1776], ["Ga", 0.7413, 0.0, 0.1776], ["Ga", 0.5087, 0.75, 0.1776], ["Ga", 0.7413, 0.5, 0.1776], ["As", 0.125, 0.125, 0.1332], ["Sb", 0.375, 0.375, 0.1332], ["As", 0.125, 0.625, 0.1332], ["Sb", 0.375, 0.875, 0.1332], ["As", 0.625, 0.125, 0.1332], ["Sb", 0.875, 0.375, 0.1332], ["As", 0.625, 0.625, 0.1332], ["Sb", 0.875, 0.875, 0.1332], ["Ga", 0.0029, 0.0086, 0.0861], ["Ga", 0.2428, 0.2437, 0.0885], ["Ga", 0.0056, 0.5032, 0.0891], ["Ga", 0.2401, 0.7504, 0.091], ["Ga", 0.5239, 0.9895, 0.0862], ["Ga", 0.7407, 0.244, 0.0847], ["Ga", 0.504, 0.5093, 0.0868], ["Ga", 0.7345, 0.7543, 0.0877], ["As", 0.132, 0.3821, 0.0488], ["Sb", 0.3647, 0.0967, 0.041], ["As", 0.1128, 0.861, 0.0472], ["Sb", 0.4037, 0.6724, 0.0466], ["As", 0.6143, 0.3761, 0.0387], ["Sb", 0.8705, 0.1223, 0.0359], ["As", 0.6238, 0.8622, 0.0391], ["Sb", 0.8656, 0.6249, 0.0437], ["Ga", 0.0084, 0.2735, 0.002], ["Ga", 0.2557, 0.9251, 0.9997], ["Ga", 0.9926, 0.7519, 0.9947], ["Ga", 0.2351, 0.5489, 0.0206], ["Ga", 0.454, 0.2699, 0.0039], ["Ga", 0.7737, 0.9429, 0.9915], ["Ga", 0.456, 0.6443, 0.9595], ["Ga", 0.7659, 0.4762, 0.9955], ["Si", 0.2681, 0.916, 0.8253], ["Si", 0.6041, 0.4283, 0.5252], ["Si", 0.627, 0.2501, 0.6885], ["Si", 0.2203, 0.008, 0.6824], ["N", 0.7293, 0.1441, 0.7019], ["Si", 0.2096, 0.7182, 0.546], ["N", 0.7882, 0.159, 0.6208], ["Si", 0.6184, 0.9667, 0.9003], ["Si", 0.4151, 0.3566, 0.8556], ["Si", 0.9835, 0.733, 0.8912], ["N", 0.9928, 0.3967, 0.7288], ["N", 0.1353, 0.4565, 0.9333], ["Si", 0.0024, 0.0841, 0.5421], ["N", 0.1046, 0.6252, 0.9861], ["Al", 0.8388, 0.2762, 0.5318], ["N", 0.477, 0.4106, 0.8146], ["Si", 0.3406, 0.1429, 0.5046], ["N", 0.0677, 0.3253, 0.7936], ["N", 0.0121, 0.1919, 0.6295], ["Si", 0.883, 0.268, 0.6263], ["Si", 0.3607, 0.6135, 0.723], ["N", 0.0211, 0.5467, 0.6699], ["Si", 0.7707, 0.4005, 0.8039], ["N", 0.9839, 0.6075, 0.6023], ["Si", 0.0046, 0.044, 0.6322], ["N", 0.721, 0.3498, 0.8466], ["N", 0.6518, 0.3898, 0.7025], ["N", 0.6453, 0.5406, 0.6362], ["N", 0.2342, 0.6442, 0.6997], ["Si", 0.2089, 0.8111, 0.9106], ["N", 0.8484, 0.9344, 0.4743], ["N", 0.5108, 0.2606, 0.8793], ["Si", 0.56, 0.6227, 0.6703], ["N", 0.6643, 0.2971, 0.5465], ["N", 0.311, 0.1119, 0.6849], ["Si", 0.768, 0.6875, 0.7037], ["N", 0.4165, 0.8627, 0.8156], ["Si", 0.1431, 0.9076, 0.7552], ["N", 0.4245, 0.0136, 0.7491], ["N", 0.6338, 0.8411, 0.8707], ["N", 0.225, 0.795, 0.5028], ["N", 0.9092, 0.3863, 0.9776], ["N", 0.2484, 0.0961, 0.9191], ["N", 0.7994, 0.8194, 0.7245], ["N", 0.3552, 0.692, 0.5608], ["N", 0.0784, 0.6205, 0.7666], ["Si", 0.4129, 0.5614, 0.5616], ["Si", 0.3601, 0.254, 0.6918], ["N", 0.1045, 0.2025, 0.9644], ["N", 0.7891, 0.6343, 0.8655], ["N", 0.8103, 0.699, 0.6521], ["N", 0.1295, 0.3897, 0.6029], ["Al", 0.0739, 0.1477, 0.9117], ["N", 0.1279, 0.0359, 0.7794], ["Si", 0.7717, 0.0583, 0.6594], ["N", 0.9312, 0.0624, 0.9133], ["Si", 0.6685, 0.2169, 0.5991], ["N", 0.9099, 0.3212, 0.5783], ["N", 0.4739, 0.9278, 0.6817], ["N", 0.4759, 0.0118, 0.9012], ["Si", 0.0653, 0.4072, 0.89], ["N", 0.1212, 0.6086, 0.5399], ["N", 0.2903, 0.9253, 0.5685], ["N", 0.7025, 0.5148, 0.5037], ["N", 0.3287, 0.3415, 0.6543], ["Si", 0.7789, 0.7996, 0.5413], ["N", 0.8193, 0.2855, 0.7721], ["N", 0.0934, 0.1606, 0.4627], ["N", 0.9135, 0.8795, 0.9741], ["N", 0.0065, 0.7609, 0.681], ["N", 0.4093, 0.512, 0.7567], ["N", 0.0879, 0.2023, 0.5458], ["N", 0.933, 0.5525, 0.5154], ["Si", 0.3753, 0.379, 0.7777], ["Si", 0.56, 0.8801, 0.6455], ["N", 0.3094, 0.7943, 0.6303], ["Si", 0.562, 0.8024, 0.8258], ["Si", 0.4961, 0.9785, 0.7905], ["N", 0.2709, 0.6459, 0.8235], ["N", 0.8276, 0.0161, 0.7731], ["Si", 0.2732, 0.4127, 0.6172], ["Si", 0.9426, 0.9161, 0.925], ["N", 0.2717, 0.2696, 0.5009], ["Si", 0.768, 0.7809, 0.8622], ["N", 0.5146, 0.6648, 0.8157], ["Si", 0.382, 0.7169, 0.7994], ["N", 0.9026, 0.9892, 0.6661], ["N", 0.7463, 0.4837, 0.9376], ["N", 0.9842, 0.9973, 0.5835], ["N", 0.3125, 0.0168, 0.4905], ["N", 0.7593, 0.2429, 0.9203], ["N", 0.2954, 0.8761, 0.9484], ["N", 0.4667, 0.0952, 0.8192], ["Si", 0.6922, 0.5042, 0.731], ["Si", 0.7014, 0.6691, 0.6209], ["N", 0.5494, 0.5534, 0.5496], ["N", 0.6648, 0.4884, 0.7799], ["Si", 0.5124, 0.1199, 0.8665], ["Si", 0.6986, 0.4167, 0.6536], ["Si", 0.9701, 0.2852, 0.7589], ["N", 0.3156, 0.5441, 0.9678], ["N", 0.9235, 0.7778, 0.5442], ["Si", 0.9199, 0.4594, 0.6933], ["Si", 0.1564, 0.3241, 0.8326], ["N", 0.2339, 0.5576, 0.623], ["Si", 0.0902, 0.5208, 0.6225], ["Si", 0.9788, 0.6426, 0.5532], ["Si", 0.0486, 0.2793, 0.5877], ["Al", 0.0026, 0.5145, 0.9596], ["N", 0.6492, 0.0908, 0.4911], ["N", 0.0771, 0.969, 0.5174], ["Si", 0.3843, 0.3396, 0.524], ["Si", 0.9488, 0.6665, 0.6484], ["N", 0.8733, 0.1233, 0.5218], ["Si", 0.7637, 0.8778, 0.774], ["N", 0.713, 0.9922, 0.9388], ["Si", 0.0195, 0.8781, 0.5568], ["N", 0.2196, 0.664, 0.903], ["Si", 0.1927, 0.591, 0.9462], ["N", 0.8409, 0.3478, 0.4819], ["Si", 0.6656, 0.2617, 0.8773], ["N", 0.9432, 0.6327, 0.9272], ["Si", 0.2431, 0.1889, 0.957], ["Si", 0.1233, 0.2601, 0.499], ["N", 0.8244, 0.5531, 0.7149], ["Si", 0.7865, 0.0998, 0.9139], ["N", 0.2683, 0.8976, 0.8753], ["Si", 0.0744, 0.534, 0.5001], ["Si", 0.8766, 0.6373, 0.8223], ["N", 0.6174, 0.894, 0.7884], ["N", 0.1002, 0.2694, 0.8776], ["N", 0.7357, 0.9355, 0.5497], ["Si", 0.637, 0.9724, 0.5856], ["Si", 0.8368, 0.5545, 0.9047], ["N", 0.4218, 0.6066, 0.6744], ["N", 0.8733, 0.8344, 0.8899], ["Al", 0.0211, 0.4782, 0.7782], ["Si", 0.4469, 0.06, 0.7012], ["Al", 0.3848, 0.8686, 0.7243], ["N", 0.2332, 0.9044, 0.7155], ["Si", 0.3334, 0.9807, 0.9117], ["N", 0.5924, 0.7415, 0.644], ["Si", 0.6618, 0.6349, 0.5296], ["Si", 0.2048, 0.8815, 0.6099], ["Si", 0.3905, 0.8276, 0.5861], ["N", 0.227, 0.0497, 0.8062], ["N", 0.0078, 0.9133, 0.7392], ["N", 0.6323, 0.6323, 0.7144], ["Si", 0.8095, 0.1522, 0.7481], ["N", 0.121, 0.7983, 0.58], ["N", 0.6734, 0.9693, 0.6365], ["N", 0.1144, 0.5965, 0.4558], ["N", 0.4507, 0.2044, 0.5268], ["N", 0.3027, 0.2992, 0.8219], ["N", 0.8822, 0.5035, 0.8037], ["N", 0.4877, 0.4019, 0.4945], ["N", 0.3451, 0.2725, 0.745], ["N", 0.5181, 0.8883, 0.5932], ["N", 0.0134, 0.6876, 0.8417], ["Si", 0.2962, 0.6567, 0.6541], ["N", 0.6041, 0.1088, 0.575], ["Al", 0.0883, 0.6489, 0.7124], ["N", 0.068, 0.8346, 0.9152], ["N", 0.1399, 0.9814, 0.6413], ["Si", 0.8353, 0.4908, 0.4855], ["Al", 0.3024, 0.4163, 0.9363], ["Si", 0.2318, 0.9328, 0.5187], ["N", 0.7028, 0.7467, 0.5006], ["N", 0.7262, 0.6911, 0.5716], ["Si", 0.8335, 0.3644, 0.9314], ["N", 0.3523, 0.4586, 0.8855], ["N", 0.3911, 0.7338, 0.7491], ["N", 0.8449, 0.3823, 0.6562], ["Si", 0.7785, 0.0195, 0.5078], ["N", 0.7988, 0.7724, 0.8098], ["Si", 0.5308, 0.5291, 0.7935], ["Si", 0.1294, 0.6913, 0.807], ["N", 0.9568, 0.1543, 0.7383], ["N", 0.6259, 0.3001, 0.6364], ["Si", 0.2542, 0.5571, 0.8645], ["Si", 0.9801, 0.0354, 0.7655], ["Al", 0.3386, 0.1546, 0.7882], ["N", 0.9221, 0.4287, 0.8968], ["N", 0.0904, 0.3961, 0.4875], ["N", 0.1828, 0.8269, 0.7961], ["N", 0.3427, 0.2894, 0.9644], ["Si", 0.9267, 0.8707, 0.7002], ["N", 0.4995, 0.191, 0.693], ["N", 0.6647, 0.0977, 0.8741], ["Si", 0.5893, 0.1704, 0.5297], ["N", 0.1413, 0.4688, 0.8507], ["N", 0.3555, 0.4281, 0.5661]]}, "definitions": "The barrier for holes is the channel's valence edge less the insulator's, and that for electrons is the insulator's conduction edge less the channel's. By our own rule, the glass's valence edge passes over one filled level for every 20 anions, which in oxides usually puts it 0.2 to 0.7 eV under the highest, and with nitrogen can put it further. Its conduction edge passes over up to as many empty levels that are spread over fewer than ten atoms.", "run_times": ["r²SCAN and HSE06 on the channel's crystal in our DFT code (8 atoms): 91 s on 16 vCPUs (AMD EPYC).", "melt, quench and vibrations of the glass with PET-MAD, 6 runs (131 atoms): 1,105 to 1,220 s each on 4 vCPUs (Intel Xeon).", "r²SCAN relaxation of the glass in our DFT code, 6 runs (131 atoms): 86 to 969 s each on 16 vCPUs (AMD EPYC, Intel Xeon).", "levels of the glass in our DFT code, once with HSE06 and twice with dielectric-dependent PBE0, 6 runs (131 atoms): 149 to 343 s each on 16 vCPUs (AMD EPYC, Intel Xeon).", "melt and quench of the insulator on the channel with PET-MAD, 10 runs (280 atoms): 1,093 to 2,059 s each on 16 vCPUs (AMD EPYC).", "r²SCAN relaxation of the stack in our DFT code, 10 runs (280 atoms): 195 to 522 s each on 16 vCPUs (AMD EPYC, Intel Xeon)."]}